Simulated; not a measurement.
{"formula": "Eu5Pd2", "space_group": "C2/c", "property": "relaxed structure and formation energy", "method": {"name": "r²SCAN", "program": "dft", "known_error": "On alloys and other crystals with few anions or none in our tests, it missed measured formation enthalpies by 0.05 eV per atom and volumes by 1.5% on average. Its competing phases and elements may have used any of our builds. Put on one zero, their energies agreed within 0.13 meV per atom in nine of ten, but about one magnetic run in fifty ended in another state."}, "notes": ["A learned potential took the relaxation's first steps, and DFT finished it. No distortion of lower symmetry was looked for, except any that an order of spins or orbitals brings, so the crystal may be unstable against one.", "The hull is built from a list of measured and predicted phases of these elements, in the same method. Most of those were relaxed by a learned potential and then loosely by DFT, which in a few left the potential's cell as it was.", "In our tests the cohesive energies of 22 transition metals missed by 0.4 eV per atom on average, and a compound carries its elements' errors in proportion.", "The states at the Fermi level are averaged over about 0.1 eV.", "A label such as Eu1 counts that element's sites, in the structure's order.", "Our list of phases has no other structure of this formula, so none was compared.", "r²SCAN puts Eu's filled 4f levels too high, which narrows the gap of a compound of divalent Eu or closes it, and its volume can be 5% too small.", "r²SCAN can choose the wrong magnetic order in a metal."], "structure": {"cell": {"a": 16.923, "b": 6.78, "c": 7.799, "beta": 97.28}, "sites": [["Eu", "4e", 0, 0.0809, 0.25], ["Eu", "8f", 0.0919, 0.3907, 0.9206], ["Eu", "8f", 0.2184, 0.0775, 0.3179], ["Pd", "8f", 0.1086, 0.2021, 0.5793]], "relaxed_in": "r²SCAN", "before_relaxation": {"source": "a calculated one from the Materials Project", "space_group": "C2/c", "cell": {"a": 16.954, "b": 6.82, "c": 7.826, "beta": 97.37}, "sites": [["Eu", "4e", 0, 0.0803, 0.25], ["Eu", "8f", 0.0922, 0.3897, 0.9205], ["Eu", "8f", 0.2183, 0.0784, 0.3174], ["Pd", "8f", 0.1086, 0.2035, 0.5794]]}}, "values": {"formation_energy_eV_per_atom": -0.467, "energy_above_hull_meV_per_atom": 0, "cohesive_energy_eV_per_atom": 3.2, "band_gap_eV": 0.0, "states_at_fermi_level_per_eV_per_atom": 0.81, "unenhanced_sommerfeld_coefficient_mJ_per_K2_per_mol_of_atoms": 1.9, "density_g_per_cm3": 7.28, "volume_Å3_per_atom": 31.7, "magnetic_order": "ferromagnetic", "kind_of_order_is_decided_in_this_method": true, "net_moment_μB_per_formula_unit": 36.71, "dimensions_of_bonding": 3, "is_polar": false, "nearest_neighbours_Å": {"Eu–Pd": 3.0}, "neighbours": {"Eu1": "4 Pd at 3.07 Å and 6 Eu (2 at 3.67, 2 at 3.73 and 2 at 3.80 Å)", "Eu2": "3 Pd (1 at 3.00, 1 at 3.02 and 1 at 3.63 Å, the nearest two 138° apart) and 11 Eu at 3.73 to 4.17 Å", "Eu3": "3 Pd (1 at 3.05, 1 at 3.10 and 1 at 3.29 Å) and 10 Eu at 3.67 to 4.12 Å", "Pd": "8 Eu at 3.00 to 3.63 Å"}, "lowest_mixture_of_other_formulas": [{"formula": "Eu7Pd3", "space_group": "P6_3mc", "share_of_atoms": 0.714, "formation_energy_eV_per_atom": -0.484, "structure_is_by_analogy": true}, {"formula": "Eu3Pd", "space_group": "Pnma", "share_of_atoms": 0.286, "formation_energy_eV_per_atom": -0.409, "structure_is_by_analogy": true}], "energy_above_that_mixture_meV_per_atom": -5}, "notes_on_the_results": {"notes": ["The formation energy is relative to distorted bcc Eu (antiferromagnetic in r²SCAN) and fcc Pd (ferromagnetic in r²SCAN, unlike the real metal; the moments lower that metal by about 10 meV per Pd atom).", "The relaxed crystal is itself among the listed phases, one from the Materials Project, and the Materials Project or the COD lists a sample in its space group."]}, "run_times": {"relaxation_and_ground_state": ["r²SCAN single point, 2 runs (14 atoms, 30 k-points, spin-polarised): 47 s each on 4 vCPUs (AMD EPYC).", "r²SCAN single point, 24 runs (spin-polarised): from 18 s (14 atoms, 100 k-points, light settings) to 98 s (28 atoms, 120 k-points) on 16 vCPUs, summing to 19 min.", "r²SCAN relaxation, 4 runs (spin-polarised): from 55 s (14 atoms, 100 k-points, 4 steps) to 87 s (28 atoms, 50 k-points, 6 steps) on 16 vCPUs (AMD EPYC), summing to 4.3 min.", "r²SCAN single point with band energies (14 atoms, 240 k-points, bands at 158 k-points, spin-polarised): 2.1 min on 16 vCPUs (AMD EPYC).", "Together these used 7.0 vCPU-hours."]}}